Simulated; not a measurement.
{"formula": "NaPbCu2Cl6", "space_group": "P1", "property": "magnetic ground state among collinear orders", "method": {"name": "r²SCAN+rVV10", "program": "dft", "known_error": "On oxides and halides that come out as metals without a U in our tests, it told rightly whether a magnet has a net moment or is an antiferromagnet in 25 of 44, and gave moments to 32 of 38 that have no magnetic order. Its competing phases and elements may have used any of our builds. Put on one zero, their energies agreed within 0.13 meV per atom in nine of ten, but about one magnetic run in fifty ended in another state."}, "notes": ["The moments are spins alone, and a site's is that within a sphere whose radius is about 0.4 of its atom's shortest bond.", "A label such as Cu1 counts that element's sites, in the structure's order.", "The values with spin–orbit coupling rest on a further run, with no atom moved and the spins started along c. All the others leave it out.", "r²SCAN binds monovalent Cu in halides too weakly against divalent Cu and the metal, by 0.3 to 0.5 eV for each Cu atom in our tests against measurement. So it makes the real CuCl, CuBr and CuI unstable, and halides with less Cu too stable.", "Without a U, r²SCAN+rVV10 can turn an insulating oxide or halide with moments into a metal.", "r²SCAN+rVV10 can give a metal moments that are too large, or that the real one lacks, and can choose the wrong order."], "caution": "Some of these results are doubtful; see the notes after them.", "structure": {"cell": {"a": 6.659, "b": 6.81, "c": 6.727, "alpha": 62.64, "beta": 60.11, "gamma": 61.14}, "sites": [["Na", "1a", 0, 0, 0], ["Pb", "1a", 0.4221, 0.4209, 0.719], ["Cu", "1a", 0.2102, 0.2018, 0.3625], ["Cu", "1a", 0.7076, 0.7171, 0.8508], ["Cl", "1a", 0.0359, 0.8555, 0.6222], ["Cl", "1a", 0.3778, 0.5808, 0.0815], ["Cl", "1a", 0.4561, 0.0525, 0.5865], ["Cl", "1a", 0.5497, 0.9857, 0.0902], ["Cl", "1a", 0.8938, 0.4399, 0.6163], ["Cl", "1a", 0.9791, 0.3537, 0.1196]], "relaxed_in": "r²SCAN+rVV10", "starting_structure": "a calculated one from the Alexandria database"}, "values": {"magnetic_order": "ferromagnetic", "kind_of_order_is_decided_in_this_method": true, "net_moment_μB_per_formula_unit": 1.0, "magnetisation_T": 0.053, "site_moments_μB": {"Cu1": 0.36, "Cu2": 0.34, "Cl1": 0.04, "Cl6": 0.04, "Cl2": 0.04, "Cl3": 0.05, "Cl4": 0.06, "Cl5": 0.06}, "spin_polarisation_at_fermi_level_percent": -100, "whole_band_gap_of_the_insulating_spin_eV": 2.57, "with_spin_orbit": {"sizes_of_spin_moments_μB": {"Cu": 0.35}, "net_spin_moment_μB_per_formula_unit": 1.0}, "without_it_on_the_same_k_points": {"sizes_of_spin_moments_μB": {"Cu": 0.35}, "net_spin_moment_μB_per_formula_unit": 1.0}, "list_of_orders": [{"order": "parallel spins", "energy_meV_per_magnetic_atom": 0}, {"order": "spins opposed in none of the Cu1–Cu2 pairs at 4.72 Å, half at 4.76 Å and none at 4.79 Å", "energy_meV_per_magnetic_atom": 8.1}, {"order": "spins opposed in none of the Cu1–Cu2 pairs at 4.72 Å, none at 4.76 Å and all at 4.79 Å", "energy_meV_per_magnetic_atom": 13.9}, {"order": "spins opposed in all of the Cu1–Cu2 pairs at 4.72 Å, none at 4.76 Å and none at 4.79 Å", "energy_meV_per_magnetic_atom": 16.1}]}, "ground_state": {"method": "r²SCAN+rVV10", "program": "dft", "energy_above_hull_meV_per_atom": 39}, "notes_on_the_results": {"notes": ["By their coarse meshes of k-points, the list's energies can be several meV off.", "The polarisation is averaged over about 0.1 eV, and is negative since it favours the minority spin.", "The crystal's relaxation moved far from the starting structure.", "The pairs that Cl bridges at over 140° are Cu–Cl–Cu at 4.72 to 4.94 Å (148 to 157°).", "This is the lowest state found from 21 collinear starts. The list's distances and energies, per Cu, are from rougher runs with fewer k-points, on the structure relaxed from parallel spins. With the full k-points, and relaxed only where that promised a gain, the best other state lies 9.0 meV per Cu higher. The list leaves out further states, from +16.6 up.", "It is a half-metal, with its gap in the majority spin."]}}